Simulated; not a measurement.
{"formula": "RbClO2", "space_group": "Cmcm", "property": "refractive index and optical absorption", "method": {"name": "r²SCAN by independent particles, moved to HSE06's gap, without excitons, local fields, phonons or spin–orbit coupling", "program": "dft", "known_error": "In our tests on 54 crystals with direct gaps over 1.2 eV, it missed the refractive index measured below the gap by 3% on average, while Abbe numbers were about a quarter too high, and absorption near the edge was often only half the measured."}, "notes": ["Local fields, which are strong in a molecule or a molecular ion, would lower the index most along its bonds, and can halve the birefringence.", "Coordinates of k are in the reciprocal axes of the conventional cell.", "The remaining notes are on the crystal's structure and ground state.", "The gap in r²SCAN is typically 20 to 30% too narrow, by our tests."], "values": {"refractive_index_at_long_wavelengths": 1.61, "electronic_permittivity": 2.6, "refractive_index_at_589_nm": 1.63, "refractive_index_at_589_nm_by_polarisation": {"along a": 1.79, "along b": 1.59, "along c": 1.5}, "birefringence_at_long_wavelengths": 0.278, "birefringence_at_589_nm": 0.293, "abbe_number": 51, "onset_of_direct_absorption_at_1_per_μm_eV": 4.98, "onset_above_band_gap_eV": 0.75, "onset_of_direct_absorption_at_10_per_μm_eV": 6.78, "direct_absorption_at_589_nm_per_μm": 0, "efficiency_of_an_ideal_solar_cell_0.5_μm_thick_by_direct_absorption_percent": 0.0}, "structure": {"cell": {"a": 6.351, "b": 6.46, "c": 7.811}, "sites": [["Rb", "4a", 0, 0, 0], ["Cl", "4c", 0, 0.4664, 0.25], ["O", "8g", 0.2011, 0.3242, 0.25]], "relaxed_in": "r²SCAN", "starting_structure": "a calculated one from the Materials Project"}, "ground_state": {"method": "r²SCAN", "program": "dft", "energy_above_hull_meV_per_atom": 357, "magnetic_order": "none"}, "notes_on_the_results": {"notes": ["Every transition is moved up by 1.33 eV, which makes the least direct gap 4.75 eV, as in HSE06. The band gap in HSE06 is 4.23 eV, and without phonons nothing is absorbed between the two.", "The transition across r²SCAN's least direct gap, at the zone-boundary point k = (0.5, 0.5, 0), is weak: its Kane energy 2|p|²/m is 0.06 eV, as a mean over polarisations (0.00 along a, 0.00 along b and 0.19 along c). That is summed over the 2 transitions within about 0.03 eV of the lowest. The first transition at that point whose mean Kane energy is 1 eV or more lies 2.61 eV higher.", "Some polarisation reaches 1 per μm at 4.78 eV, and at 6.39 eV all of them do, a spread of 1.61 eV. By axis, it is first reached at 6.39 eV along a, 5.46 eV along b and 4.78 eV along c.", "Up to 12 eV, the mean ε₂, smoothed by 0.1 eV, has peaks of 3.4 at 7.7 eV, 1.3 at 9.3 eV and 4.0 at 11.7 eV.", "The onsets share the error of HSE06's gap. In our tests on crystals other than halides to which it gave 4 to 6 eV, HSE06 missed 14 measured band gaps by 0.4 eV on average, nearly always too narrow, and 28 edges of absorption by as much, either way."]}, "run_times": {"this_property": ["HSE06 single point with band energies (8 atoms, 75 k-points, bands at 7 k-points): 12 s on 16 vCPUs (AMD EPYC).", "r²SCAN single point with independent-particle optics (8 atoms, 108 k-points, 60 bands, k·p interpolation between the k-points): 24 s on 4 vCPUs (AMD EPYC).", "r²SCAN single point with independent-particle optics (8 atoms, 108 k-points, 1 k-point for the optics, 16 empty bands): 7 s on 4 vCPUs (AMD EPYC).", "Together these used 5.3 vCPU-minutes."]}}